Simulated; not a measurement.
{"formula": "Tb3Cu3Sb4", "space_group": "I-43d", "property": "band gap under pressure", "method": {"name": "r²SCAN, from cells of slightly less and more volume with the shape and atoms relaxed, at 0 K", "program": "our DFT code", "known_error": "In our tests of r²SCAN on nine mostly stiff crystals without moments, the gap's dE/d ln V was on average 1.0 eV from the measured one and its dE/dP 7 meV per GPa, though a soft crystal's error per GPa can be many times that; none of those tests used our PAW files with 4f in the core."}, "notes": ["With 4f held in the core, the band edges are those of the other electrons, and the real crystal may have a 4f level between them.", "The slopes leave out spin–orbit coupling, which can change them.", "The remaining notes are on the crystal's structure and ground state.", "Tb is calculated as trivalent, with its 4f electrons held in the core, so their moment and levels are left out. Its PAW file is pslibrary's, regenerated with an added f projector that was set by agreement with VASP.", "With spin–orbit coupling a gap in r²SCAN is usually too narrow, so it needn't be nearer the real one than the gap without.", "The ground state's values with spin–orbit coupling are our DFT code's without it, plus the changes that VASP finds in r²SCAN, since our DFT code can't add it with our PAW files that hold 4f electrons in the core."], "caution": "Some of these results are doubtful; see the notes after them.", "values": {"gap_slope_with_pressure_meV_per_GPa": -1.3, "gap_slope_with_log_volume_eV": 0.11, "least_direct_gap_slope_with_log_volume_eV": -0.64, "hydrostatic_bulk_modulus_GPa": 83.8}, "structure": {"cell": {"a": 9.564}, "sites": [["Tb", "12a", 0.375, 0, 0.25], ["Cu", "12b", 0.875, 0, 0.25], ["Sb", "16c", 0.0787, 0.0787, 0.0787]], "relaxed_in": "r²SCAN", "starting_structure": "a calculated one from the Materials Project"}, "ground_state": {"method": "r²SCAN", "program": "our DFT code", "energy_above_hull_meV_per_atom": 0, "band_gap_eV": 0.41, "band_gap_with_spin_orbit_eV": 0.31, "magnetic_order_without_4f_moments": "none"}, "notes_on_the_results": {"notes": ["With 2% less and more volume (steps of 0.02 in ln V), and the shape and atoms relaxed, the pressure changes by +1.75 and −1.60 GPa, which is a bulk modulus of 83.8 GPa.", "The r²SCAN gap changes by −2 meV when squeezed and by +3 meV when stretched, so dE/d ln V is 0.11 eV and dE/dP is −1.3 meV per GPa.", "The least direct gap changes by +14 meV when squeezed and by −12 meV when stretched, so its dE/d ln V is −0.64 eV and its dE/dP is 7.6 meV per GPa.", "A slope of under 1 eV in the volume is within the method's error, so even its sign is unsure.", "The remaining notes are on the crystal's structure and ground state.", "The ground state's band edges weren't searched for again with spin–orbit coupling, so its gap with that may be too wide.", "Without spin–orbit coupling, a narrow gap in r²SCAN of a compound of Sb, Te, Hg or Tl can be too wide as well as too narrow."]}, "run_times": {"this_property": ["Our DFT code, r²SCAN relaxation in a fixed cell, 3 runs (20 atoms, 5×5×5 k-mesh): from 25 s (2 steps) to 31 s (1 step) on 16 vCPUs (AMD EPYC), summing to 83 s.", "Our DFT code, r²SCAN single point with band energies, 3 runs (20 atoms, 4×4×4 k-mesh, bands at 10 k-points): 26 to 41 s each on 4 vCPUs (AMD EPYC), summing to 97 s.", "Together these used 29 vCPU-minutes."]}}